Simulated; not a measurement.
{"property": "core-level binding energies and their shifts (XPS)", "surface": "fluorinated wurtzite ZnO(10-10), with 11.9 F per nm²", "species": "B2H6 (diborane), after a reaction on the surface. 1 of its B is bonded to 1 O of the surface; 1 of its H is bonded to 1 Zn of the surface. It has rearranged. Within the adsorbate 1 B–H bond opened. Within the slab 1 Zn–O bond opened and 1 Zn–O bond formed.", "structure_from": "r²SCAN+rVV10 in our DFT code relaxed it, after a search with a learned potential. That search was for the whole adsorbate and met this product on the way, so other products may lie lower, and the barrier to it wasn't calculated. In that functional it lies at -0.54 eV from the clean slab and the free adsorbate.", "series": ["Core levels of the products of the adsorption of B2H6 on fluorinated crystalline oxides, changing the oxide", "Core levels of the products of the adsorption of B2H6 on wurtzite ZnO(10-10), changing how the surface is ended"], "slab": "The slab was cut from the bulk crystal, with 4 bilayers, of which the lowest 2 are held. Some of the top layer's O were each exchanged for two F, at places that were sought with the learned potential PET-MAD and ranked in r²SCAN+rVV10. That layer is an oxyfluoride, with about a quarter of the F below the surface. Its back has the same ending, which is held too. Here its cell has 32 F, 64 Zn, 48 O, 2 B and 6 H in all, on 1.34 nm², which makes 0.75 of the added species per nm². The clean face is metastable, as a rearranged form of a slab of 144 atoms lies about 1.6 eV lower in r²SCAN+rVV10.", "definition": "A binding energy is the energy that takes one electron out of that atom's core shell, with the other electrons relaxed and the nuclei held, as in the main line of an X-ray photoelectron spectrum (XPS). It counts from the clean face's vacuum level, with the substrate's own lines held where they are on the clean face, as spectra are aligned in practice. A measured spectrum counts from the sample's Fermi level, and so lies several eV lower, so it's the distances between the lines here, the substrate's included, that compare with one. A shift is this line less the other, so that a positive one is a higher binding energy. Its initial-state part is the change in the depth of the shell's Kohn–Sham level without a hole, and its final-state part is the rest, which is negative where the hole is better screened. Satellites, multiplets and vibrations are left out.", "method": "Plane-wave PAW DFT in VASP 6.6.1, in r²SCAN, HSE06 and PBEsol, all on that one structure, with a cutoff of 450 eV, real-space projectors, Gaussian smearing of 0.05 eV, the Γ point, and the Coulomb kernel cut off across the vacuum. The PAW files are F, Zn, O, B and H. Each energy is the difference of two self-consistent total energies, with and without the hole (ΔSCF). The hole is spherical and has no spin, and the rest of the core is frozen. The runs have no spin. The electron leaves the slab. Our own classical correction turns the thin slab, with a hole in every cell, into a thick solid with one hole. It treats the hole as a charge in a layered dielectric (after Komsa and Pasquarello, Phys. Rev. Lett. 110, 095505, 2013), whose permittivity is the slab's own answer to a field in r²SCAN. With a hole the bands' fillings are held, with few or no empty bands, so VASP's warnings of too few bands and of their order are expected. The energy is minimised until a step gains under 3 meV, or for at most 16 steps (twice, if those still gain over 30), in PBEsol from the ground state's orbitals, and then in each other functional from the last one's. That aims at the state which grows out of the ground state, though where the hole pulls an empty level down, electrons can drift into it. Charges are Bader's, from critic2, and count the hole's own. They're only a rough guide to a shift, since a hole makes its atom's basin swell, and the border between two atoms of one element moves easily. So a species' gain of Bader electrons overstates what the hole draws from the slab, most of all where its atom is bonded to the surface. A bond here is a distance within about 0.4 Å of the sum of two covalent radii.", "scale": "The calculation gives only differences, so each functional is made to match one measured line of each element, which no shift depends on: B 1s at 199.98 eV in BCl3 gas (as given by Beach, 1985); O 1s at 539.9 eV in H2O gas (as given by Ozaki et al., 2016); Zn 2p3/2 at 1021.8 eV from the Fermi level in zinc (as given by the X-Ray Data Booklet), with HSE06 made to match r²SCAN on ZnMe2 gas instead. ", "known_errors": "Our lab check was on OH, water and small molecules on oxides, half of them on TiO₂. r²SCAN missed 14 measured shifts between two lines of one element in one sample by 0.30 eV on average, or 11% of their mean size (HSE06 by 0.31 eV and PBEsol by 0.29 eV), and by 1.1 at most, and had the right sign in 14 of the 14 of 0.2 eV or more. It missed 4 distances between lines of unlike elements by 0.34 eV on average, or 0.16% (HSE06 by 0.26 eV and PBEsol by 0.53 eV), and by 0.5 at most. That met our own marks. It had no case like this one, with such a species on this sort of substrate, so these values' errors may be larger. The scale of Zn is set in a metallic crystal, and carries over to other materials less well. On such scales r²SCAN's binding energies of gases were off from measurements by -0.1 to +0.1 eV for Sn, -1.2 to -0.3 eV for Ti, -1.1 to -0.3 eV for Cr, +0.3 to +0.4 eV for Fe and +0.2 to +0.9 eV for Co (at most 0.3%), and no other element was tested. A distance between such a line and another element's has that error too, and shifts between like compounds should be surer. On the molecules by which we chose the PAW files, r²SCAN's shifts differed on average from those of all-electron PySCF, whose whole core relaxes, by 0.10 eV for B (3%; 5 molecules; 0.12 eV in the final-state part alone), 0.03 eV for O (2%; 8 molecules; 0.05 eV in the final-state part alone) and 0.14 eV for Zn (6%; 3 molecules; 0.29 eV in the final-state part alone). In tests on a few insulators and semiconductors, a line moved by 0.03 eV on average and 0.16 at most with the holes twice as far apart, at the same coverage (21 holes, in PBEsol); by 0.03 eV on average and 0.10 at most with a thicker slab (9 holes, in PBEsol); by 0.01 eV on average and 0.08 at most with a finer k-mesh (15 holes, in PBEsol); by 0.03 eV on average and 0.13 at most with a cutoff of 600 eV and exact projectors (9 holes, in r²SCAN). Between our thin slabs of one compound, the distance of the substrate's own lines from each other varies by up to about 0.4 eV (0.7 in SrTiO₃). No shift of a surface species from a free molecule was checked against measurements, and such a one also has the error of the face's vacuum level. The lines are for this coverage, and include the field of the species in the other cells. In three PBEsol tests outside metals, a quarter of the coverage moved a line by 0.14 to 0.37 eV, or 14 to 27% of the species' change to the vacuum level. A line also depends on its structure: bonds 0.02 Å shorter moved one molecule's Hf 4f by 0.22 eV.", "substrate": {"about": "Its own lines are of a hole on one atom near the clean slab's middle, which is only 6 Å under its outermost atoms, moved by their initial-state shifts to the mean of that element's atoms there.", "binding_energy_eV": {"Zn 2p3/2": {"r²SCAN": 1027.9, "HSE06": 1028.14, "PBEsol": 1027.7}, "O 1s": {"r²SCAN": 537.17, "HSE06": 537.24, "PBEsol": 537.19}}, "standard_deviation_of_those_atoms'_levels_in_r²SCAN_eV": {"Zn": 0.08, "O": 0.09}, "electronic_permittivity_in_the_slab's_middle_in_r²SCAN": 4.2, "change_of_the_vacuum_level_from_the_clean_face's_in_r²SCAN_eV": 0.01}, "lines": [{"line": "B 1s", "atom": "B1", "which_is": "B in B2H6, bonded to 3 H, and to O of the surface", "atoms_like_it_with_itself": 1, "bond_lengths_ang": {"H": [1.2, 1.28, 1.33], "surface O": [1.42]}, "height_over_the_clean_face's_outermost_heavy_atom_ang": -0.4, "binding_energy_eV": {"r²SCAN": 196.66, "HSE06": 196.66, "PBEsol": 196.66}, "shifts": [{"from": "free B2H6's B bonded to 4 H and B", "eV": {"r²SCAN": -0.14, "HSE06": 0.02, "PBEsol": -0.35}, "initial-state_part_in_r²SCAN_eV": 1.82, "final-state_part_in_r²SCAN_eV": -1.96}], "in_r²SCAN": {"bader_charge_without_and_with_the_hole_e": [1.98, 0.66], "species'_gain_of_bader_electrons_with_the_hole": 0.56, "correction_for_the_hole's_images_already_included_eV": 2.67}}, {"line": "B 1s", "atom": "B2", "which_is": "B in B2H6, bonded to 4 H", "atoms_like_it_with_itself": 1, "bond_lengths_ang": {"H": [1.19, 1.22, 1.23, 1.3]}, "height_over_the_clean_face's_outermost_heavy_atom_ang": 0.4, "binding_energy_eV": {"r²SCAN": 194.85, "HSE06": 194.84, "PBEsol": 194.93}, "shifts": [{"from": "free B2H6's B bonded to 4 H and B", "eV": {"r²SCAN": -1.96, "HSE06": -1.8, "PBEsol": -2.08}, "initial-state_part_in_r²SCAN_eV": 0.14, "final-state_part_in_r²SCAN_eV": -2.1}], "in_r²SCAN": {"bader_charge_without_and_with_the_hole_e": [1.78, 0.03], "species'_gain_of_bader_electrons_with_the_hole": 0.27, "correction_for_the_hole's_images_already_included_eV": 2.74}}, {"line": "O 1s", "atom": "O3", "which_is": "surface O bonded to 2 Zn, and to B of the species", "atoms_like_it_with_itself": 1, "bond_lengths_ang": {"Zn": [1.86, 1.93], "species B": [1.42]}, "height_over_the_clean_face's_outermost_heavy_atom_ang": -1.8, "binding_energy_eV": {"r²SCAN": 537.68, "HSE06": 537.74, "PBEsol": 537.65}, "shifts": [{"from": "the substrate's own line", "eV": {"r²SCAN": 0.51, "HSE06": 0.49, "PBEsol": 0.46}, "initial-state_part_in_r²SCAN_eV": -0.34, "final-state_part_in_r²SCAN_eV": 0.85}], "in_r²SCAN": {"bader_charge_without_and_with_the_hole_e": [-1.43, -0.86], "correction_for_the_hole's_images_already_included_eV": 2.54}}, {"line": "Zn 2p3/2", "atom": "Zn4", "which_is": "surface Zn bonded to H, 2 F and 2 O", "atoms_like_it_with_itself": 1, "bond_lengths_ang": {"H": [1.71], "F": [1.95, 2.18], "O": [2.02, 2.18]}, "height_over_the_clean_face's_outermost_heavy_atom_ang": -0.9, "binding_energy_eV": {"r²SCAN": 1028.55, "HSE06": 1028.78, "PBEsol": 1028.29}, "shifts": [{"from": "the substrate's own line", "eV": {"r²SCAN": 0.65, "HSE06": 0.65, "PBEsol": 0.59}, "initial-state_part_in_r²SCAN_eV": 0.12, "final-state_part_in_r²SCAN_eV": 0.53}], "in_r²SCAN": {"bader_charge_without_and_with_the_hole_e": [1.34, 1.89], "correction_for_the_hole's_images_already_included_eV": 2.59}}, {"line": "O 1s", "atom": "O5", "which_is": "surface O bonded to 4 Zn", "atoms_like_it_with_itself": 1, "bond_lengths_ang": {"Zn": [1.9, 1.92, 2.02, 2.02]}, "height_over_the_clean_face's_outermost_heavy_atom_ang": -1.7, "binding_energy_eV": {"r²SCAN": 537.09, "HSE06": 537.13, "PBEsol": 537.16}, "shifts": [{"from": "the substrate's own line", "eV": {"r²SCAN": -0.08, "HSE06": -0.12, "PBEsol": -0.03}, "initial-state_part_in_r²SCAN_eV": -0.38, "final-state_part_in_r²SCAN_eV": 0.3}], "in_r²SCAN": {"bader_charge_without_and_with_the_hole_e": [-1.24, -0.78], "correction_for_the_hole's_images_already_included_eV": 2.5}}], "agreement_of_the_functionals": {"shifts_whose_sign_they_agree_on": 3, "shifts_whose_sign_they_disagree_on": 0, "other_shifts_within_0.1_eV_of_zero_in_one_or_more": 2, "their_mean_span": "0.17 eV, or 25% of the shifts' mean size"}, "clean_face's_top_atoms'_binding_energies_in_r²SCAN_eV": ["Zn bonded to 2 O and 2 F, 1.2 Å deep: 1028.17", "O bonded to 3 Zn, 1.8 Å deep: 536.53", "Zn bonded to 3 F and O, 1.4 Å deep: 1028.73", "Zn bonded to 3 O and F, 2.6 Å deep: 1027.94", "O bonded to 4 Zn, 2.6 Å deep: 536.99"], "structure": {"about": "In Å, with z along the outward normal. The atoms with lines are numbered, and the rest of the species and the slab's nearest atoms follow.", "cell_ang": [[12.903, 0.0, 0.0], [0.0, 10.392, 0.0], [0.0, 0.0, 25.0]], "atoms": ["B1 0.00 0.00 0.00", "B2 1.35 1.61 0.80", "O3 0.22 0.29 -1.38", "Zn4 0.63 -2.67 -0.45", "O5 0.39 -4.50 -1.24", "H 1.64 1.80 1.94", "H 0.95 0.37 0.85", "H 2.31 1.51 0.04", "H -1.07 0.25 0.48", "H 0.44 2.31 0.39", "H 0.29 -1.19 0.35", "Zn -1.28 0.78 -2.38", "Zn -1.25 -4.15 -2.13", "Zn 1.91 -4.16 -2.37", "Zn 1.79 1.16 -2.06", "Zn 0.61 3.99 -0.60", "F 2.38 -2.62 0.43", "O 1.95 -2.24 -2.13", "F -1.54 -2.83 -0.27", "F -1.30 3.82 -0.21", "F 3.51 0.14 -1.58", "Zn 3.47 3.53 -0.89", "F 2.25 4.28 0.39", "O 1.85 3.11 -2.07", "F -2.95 0.20 -1.52", "Zn 3.49 -1.86 -0.95", "O 1.83 0.48 -3.96", "F -1.63 -2.19 -2.60", "Zn -3.03 -1.81 -0.92", "F 3.60 -4.94 -1.66", "O 1.86 -4.84 -4.15", "F -1.64 2.74 -2.51", "O -1.37 0.41 -4.25", "O -1.35 -4.74 -4.05", "F 5.20 3.16 -0.15"]}, "run_times": ["the ground state of a slab in VASP, in PBEsol and then r²SCAN and then HSE06, with its answer to a field (152 atoms): 4,050 s on 16 vCPUs (AMD EPYC).", "a core hole of a slab in VASP, in PBEsol and then r²SCAN and then HSE06, 5 runs (152 atoms): 2,413 to 3,707 s each on 16 vCPUs (AMD EPYC, Intel Xeon)."]}